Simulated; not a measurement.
{"formula": "NH4NaPO3F·H2O", "space_group": "Pc", "property": "effective masses", "method": {"name": "r²SCAN+rVV10 without spin–orbit coupling or phonons, as the bare bands' conductivity masses, averaged over each edge's carriers at 300 K", "program": "The DFT code and BoltzTraP2 26.3.1", "known_error": "We have no test on bands as narrow as its holes', whose masses depend strongly on the functional, and whose real carriers often hop as small polarons, while in our tests the electrons' masses of 12 semiconductors were 8% off HSE06's."}, "notes": ["A carrier's mass is the harmonic mean over directions.", "The distance to the next band is the least at one k-point, among the states within 0.1 eV of the edge.", "A density-of-states mass gives the effective density of states at 300 K, and can lie under the conductivity mass where a band isn't parabolic.", "Values are capped at 50 mₑ. A heavier mass is only rough, and the interpolation's noise can make it far too light.", "The remaining notes are on the crystal's structure and ground state.", "The gap in r²SCAN+rVV10 is typically 20 to 30% too narrow, by our tests."], "values": {"electron_mass_mₑ": 0.53, "electron_masses_by_direction_mₑ": {"at 8° from a": 0.52, "at 8° from the normal to the ab plane": 0.53, "along b": 0.54}, "electron_mass_within_layers_mₑ": 0.52, "electron_density_of_states_mass_mₑ": 0.52, "effective_density_of_conduction_states_at_300_K_per_cm3": 9.4e+18, "conduction_bottom_at": "Γ", "distance_to_the_next_conduction_band_eV": 1.73, "hole_mass_mₑ": 24, "hole_masses_by_direction_mₑ": {"at 12° from c": 13, "along b": 37, "at 12° from the normal to the bc plane": "over 50"}, "hole_mass_within_layers_mₑ": 21, "hole_density_of_states_mass_mₑ": 16, "effective_density_of_valence_states_at_300_K_per_cm3": 1.6e+21, "valence_top_at": "Γ", "distance_to_the_next_valence_band_eV": 0.0}, "structure": {"cell": {"a": 4.842, "b": 8.878, "c": 7.623, "beta": 128.04}, "sites": [["Na", "2a", 0, 0.0394, 0], ["P", "2a", 0.3959, 0.2195, 0.5108], ["O", "2a", 0.067, 0.1735, 0.2853], ["O", "2a", 0.3378, 0.2222, 0.9889], ["O", "2a", 0.4387, 0.3883, 0.5517], ["O", "2a", 0.471, 0.128, 0.7024], ["N", "2a", 0.8935, 0.4476, 0.0109], ["H", "2a", -0.0213, 0.3527, 0.1092], ["H", "2a", 0.1039, 0.494, 0.5415], ["H", "2a", 0.3513, 0.1976, 0.8692], ["H", "2a", 0.5797, 0.2092, 0.1217], ["H", "2a", 0.7329, 0.4155, 0.8447], ["H", "2a", 0.7461, 0.4863, 0.5376], ["F", "2a", 0.7088, 0.1771, 0.5]], "relaxed_in": "r²SCAN+rVV10", "starting_structure": "a measured one from the Crystallography Open Database"}, "ground_state": {"method": "r²SCAN+rVV10", "program": "dft", "energy_above_hull_meV_per_atom": 18, "magnetic_order": "none"}, "notes_on_the_results": {"notes": ["Holes, whose edge lies at Γ: 12.8 mₑ at 12° from c, 36.9 along b and 54 at 12° from the normal to the bc plane, with a harmonic mean of 24.2. Within the layers the mass runs from 12.8 mₑ at 12° from c to 54 at 12° from the normal to the bc plane, with a harmonic mean of 20.7, or 20.3 with the heavier counted as 50. Their density-of-states mass, with all bands and valleys, is 16.2 mₑ. At the edge's own wavevector, the next band lies 0.11 eV lower. Among the states within 0.1 eV of the edge, that vertical distance falls to zero."]}, "run_times": {"this_property": ["r²SCAN+rVV10 single point with band energies, 5 runs (28 atoms, 36 k-points): from 14 s (bands at 154 k-points) to 28 s (bands at 320 k-points) on 16 vCPUs (AMD EPYC), summing to 97 s.", "BoltzTraP2, band interpolation and Boltzmann transport (28 atoms, 3 bands, 329 irreducible k-points): 6 s on 4 vCPUs (AMD EPYC).", "Together these used 26 vCPU-minutes."]}}